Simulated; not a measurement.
{"formula": "Rh6AuGa5", "space_group": "Cmmm", "property": "relaxed structure and formation energy", "method": {"name": "r²SCAN", "program": "dft", "known_error": "On alloys and other crystals with few anions or none in our tests, it missed measured formation enthalpies by 0.05 eV per atom and volumes by 1.5% on average. Its competing phases and elements may have used any of our builds. Put on one zero, their energies agreed within 0.13 meV per atom in nine of ten, but about one magnetic run in fifty ended in another state."}, "notes": ["A learned potential took the relaxation's first steps, and DFT finished it. No distortion of lower symmetry was looked for, except any that an order of spins or orbitals brings, so the crystal may be unstable against one.", "The values with spin–orbit coupling rest on a further run, with no atom moved. All the others leave it out.", "The hull is built from a list of measured and predicted phases of these elements, in the same method. Most of those were relaxed by a learned potential and then loosely by DFT, which in a few left the potential's cell as it was.", "In our tests the cohesive energies of 22 transition metals missed by 0.4 eV per atom on average, and a compound carries its elements' errors in proportion.", "The states at the Fermi level are averaged over about 0.1 eV.", "A label such as Rh1 counts that element's sites, in the structure's order.", "The formation energy is relative to fcc Rh, fcc Au and α-Ga.", "Our list of phases has no other structure of this formula, so none was compared."], "structure": {"cell": {"a": 4.266, "b": 12.82, "c": 6.114}, "sites": [["Rh", "4k", 0, 0, 0.2686], ["Rh", "8n", 0, 0.3269, 0.2542], ["Au", "2b", 0.5, 0, 0], ["Ga", "2c", 0.5, 0, 0.5], ["Ga", "4i", 0, 0.1612, 0], ["Ga", "4j", 0, 0.1668, 0.5]], "relaxed_in": "r²SCAN", "before_relaxation": {"source": "a calculated one from the Alexandria database", "space_group": "Cmmm", "cell": {"a": 4.318, "b": 12.977, "c": 6.17}, "sites": [["Rh", "4k", 0, 0, 0.2684], ["Rh", "8n", 0, 0.3266, 0.254], ["Au", "2b", 0.5, 0, 0], ["Ga", "2c", 0.5, 0, 0.5], ["Ga", "4i", 0, 0.1607, 0], ["Ga", "4j", 0, 0.1666, 0.5]]}}, "values": {"formation_energy_eV_per_atom": -0.594, "energy_above_hull_meV_per_atom": 20, "cohesive_energy_eV_per_atom": 4.78, "band_gap_eV": 0.0, "states_at_fermi_level_per_eV_per_atom": 0.22, "unenhanced_sommerfeld_coefficient_mJ_per_K2_per_mol_of_atoms": 0.52, "density_g_per_cm3": 11.55, "volume_Å3_per_atom": 13.93, "magnetic_order": "none", "formation_energy_with_spin_orbit_eV_per_atom": -0.595, "band_gap_with_spin_orbit_eV": 0.0, "states_at_fermi_level_with_spin_orbit_per_eV_per_atom": 0.22, "dimensions_of_bonding": 3, "is_polar": false, "nearest_neighbours_Å": {"Rh–Ga": 2.54, "Rh–Au": 2.69}, "neighbours": {"Rh1": "6 Ga (4 at 2.56 and 2 at 2.64 Å), 2 Au at 2.69 Å and 5 Rh (1 at 2.83 and 4 at 3.08 Å)", "Rh2": "7 Ga at 2.54 to 2.68 Å, 1 Au at 2.71 Å and 6 Rh at 2.90 to 3.11 Å", "Au": "8 Rh (4 at 2.69 and 4 at 2.71 Å) and 6 Ga (4 at 2.97 and 2 at 3.06 Å)", "Ga1": "8 Rh (4 at 2.56 and 4 at 2.68 Å), 4 Ga at 3.02 Å and 2 Au at 3.06 Å", "Ga2": "8 Rh (2 at 2.63 and 6 at 2.64 Å), 2 Au at 2.97 Å and 4 Ga (2 at 3.06 and 2 at 3.12 Å)", "Ga3": "8 Rh (2 at 2.54, 2 at 2.56 and 4 at 2.61 Å) and 6 Ga (4 at 3.02 and 2 at 3.06 Å)"}, "lowest_mixture_of_other_formulas": [{"formula": "Rh5AuGa4", "space_group": "P4/mmm", "share_of_atoms": 0.833, "formation_energy_eV_per_atom": -0.591, "structure_is_from": "OQMD"}, {"formula": "RhGa", "space_group": "Pm-3m", "share_of_atoms": 0.167, "formation_energy_eV_per_atom": -0.727, "structure_is_from": "the Materials Project"}], "energy_above_that_mixture_meV_per_atom": 20}, "notes_on_the_results": {"notes": ["No lower state came from starting with parallel spins."]}, "run_times": {"relaxation_and_ground_state": ["The learned potential PET-MAD, first guess at the structure, which DFT may not use (12 atoms): 13 s on 4 vCPUs (AMD EPYC).", "r²SCAN single point, 5 runs (12 atoms): from 12 s (192 k-points, light settings) to 27 s (540 k-points) on 4 vCPUs (AMD EPYC), summing to 95 s.", "r²SCAN relaxation (12 atoms, 216 k-points, 5 steps): 12 s on 16 vCPUs (AMD EPYC).", "r²SCAN single point with band energies (12 atoms, 270 k-points, bands at 220 k-points): 20 s on 16 vCPUs (AMD EPYC).", "r²SCAN single point with density of states (12 atoms, 144 k-points, 1,152-point k-mesh for the density of states): 14 s on 16 vCPUs (AMD EPYC).", "r²SCAN+SOC single point with density of states (12 atoms, 144 k-points, 1,152-point k-mesh for the density of states): 43 s on 16 vCPUs (AMD EPYC).", "Together these used 31 vCPU-minutes."]}}